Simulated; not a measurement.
{"material": "amorphous SiO₂/largely crystalline HfO₂ with an oxide layer of 50% Nb and 50% Tb", "family": "dipole layers between amorphous silica and largely crystalline hafnia", "design": {"dopant": "Nb", "codopant": "Tb", "share": 50}, "added_cations_1e14_per_cm2": {"Nb": 3.63, "Tb": 3.63}, "method": "Learned potentials made this structure. NEP89 quenched the two films, and PET-MAD relaxed them, and then, with every mass set to 25 u, melted the middle of the stack at 5000 K, held it at 3200 K for 4.5 ps, cooled it to 1400 K in 9 ps and then to 100 K, and relaxed it. r²SCAN in our DFT code at 500 eV (PAW, Γ point, dipole correction) then relaxed it for up to 12 steps, towards 0.12 eV/Å. Atoms tagged 0 stayed where the potentials put them, and those tagged 2 moved as one body. The undoped stacks' and crystalline oxides' values were calculated beforehand in our DFT code, with the same PAW files. A threshold shift is the vacuum step of a blank, which is the same stack with a layer of HfO₂, less this stack's. The learned potential is poor for open 4f shells, so it melted Y in place of Tb, and only the DFT relaxation tells the two apart. There Tb is trivalent, with its 4f electrons held in the core, so their levels are left out of the gap.", "check_against_measurements": "This method missed its check: for six elements, differences between mean shifts were 0.32 V off, where 0.25 was allowed and predicting no change gives 0.44. That supports a large change's direction, and not its size. The other quantities are unchecked. No measured shift was compared for Nb. No measured shift was compared for Tb.", "limits": "There is no silicon channel, gate metal or fixed charge, and the layer was put at the interface by hand. The potentials have no explicit long-range electrostatics. PET-MAD's energies favour large dipoles more than r²SCAN's do, so it probably exaggerates differences between layers. The slab's free faces can set its gap. The melt's height is fixed by an assumed volume for each oxide, which the added thickness mostly repeats.", "note": "This is one small glass. Its step scatters from glass to glass by 0.6 to 1.2 V, depending on the layer, so only the mean of many is a prediction. A state's shares are as our DFT code divides it among the atoms, and another division would give other shares.", "caution": "Some of these results are doubtful; see the notes after them.", "zero_of_the_shifts": "The blank only adds HfO₂ to HfO₂, which should shift nothing, yet its vacuum step lies 0.26 ± 0.05 V from that of the stack with no layer, for an unknown cause. So the zero of these shifts is unsure by about that much, and those from the blank were mostly more negative than the measured ones. This layer's mean shift is negative from the blank and positive from the stack with no layer, so the calculation doesn't show which way it moves a threshold.", "threshold_shift_of_all_cells_V": {"mean": -0.138, "standard_error": 0.072, "cells": 128, "mean_from_the_stack_with_no_layer": 0.127}, "r2SCAN": {"vacuum_step_hafnia_less_silica_eV": -1.809, "slab_gap_eV": 3.428, "highest_filled_state_shares": {"O": 0.94, "Si": 0.0, "Hf": 0.05, "Tb": 0.0, "Nb": 0.0}, "lowest_empty_state_shares": {"O": 0.35, "Si": 0.01, "Hf": 0.08, "Tb": 0.01, "Nb": 0.55}, "threshold_shift_V": 1.061, "largest_force_left_eV_per_angstrom": 0.119, "dopants": {"Nb": {"effective_coordination_number": 4.8, "oxygen_bond_angstrom": 1.944, "share_of_its_oxygens_on_Si": 0.24, "share_of_its_oxygens_on_Hf": 0.52}, "Tb": {"effective_coordination_number": 5.41, "oxygen_bond_angstrom": 2.289, "share_of_its_oxygens_on_Si": 0.4, "share_of_its_oxygens_on_Hf": 0.5}}, "Si_O_Si_bridges": 42, "oxygens_on_one_Si": 12, "O_O_bonds": 0}, "structure_from_the_learned_potentials": {"cell_angstrom": [10.5, 10.5, 29.0], "elements": "O Si Si O Si Si O O O O O O O O Si Si O Si O O Si O Si O O O O O O O O O Si Si Si Si O Si O O O O O O O O O Si Si Si O O Si O Si Si Si O O Si O Si O O O O O O O O Si O O O O Hf O Hf Hf O O Hf O O Hf O O O O O O O O O Hf O O O O Hf Hf O Hf Hf Hf O O Hf O Hf O O Hf Hf Hf O Hf O Hf Hf O Hf O O O O O O O O O O O O Hf O O Hf O O Hf Hf O O Tb O Nb O Tb Nb O O O O O Tb O O O Nb O O O Nb O O O Tb", "tags": "001111010100100111101010100001111000001110011111100001000101111000001001212112212111211222221112121212211222212222211212111111122121111222211212111111111111111111111111", "positions_angstrom": [[3.792, 8.636, 7.471], [7.759, 6.128, 5.738], [9.639, 1.386, 9.354], [4.666, 10.339, 11.704], [10.492, 8.801, 8.84], [3.178, 0.213, 11.104], [2.529, 9.743, 5.542], [4.437, 4.923, 9.683], [0.84, 8.974, 7.345], [9.593, 7.437, 8.692], [9.82, 1.981, 7.873], [0.315, 0.647, 5.853], [0.79, 8.558, 10.246], [5.934, 2.507, 5.447], [5.158, 8.145, 8.212], [5.861, 9.491, 10.792], [9.437, 3.75, 11.768], [3.237, 0.882, 8.839], [2.945, 1.838, 13.408], [5.305, 6.587, 7.83], [0.198, 2.716, 11.864], [7.894, 6.068, 7.349], [5.306, 3.907, 10.649], [7.062, 10.428, 5.402], [5.777, 2.617, 9.845], [6.581, 5.103, 5.29], [7.075, 1.338, 7.599], [5.059, 8.904, 5.164], [7.426, 7.683, 5.329], [3.142, 4.432, 14.116], [6.054, 7.747, 18.853], [6.456, 0.118, 9.793], [8.279, 3.804, 10.6], [0.003, 4.905, 5.876], [1.467, 10.311, 6.626], [2.9, 5.617, 5.671], [6.392, 8.9, 7.469], [5.436, 4.038, 5.755], [4.344, 3.623, 11.923], [0.469, 6.066, 19.326], [8.35, 2.282, 9.928], [0.161, 3.307, 5.723], [8.515, 2.015, 5.55], [6.83, 4.349, 11.14], [3.054, 1.677, 10.307], [0.265, 1.834, 10.493], [3.192, 9.943, 9.643], [8.917, 1.756, 13.999], [6.085, 1.383, 8.874], [7.073, 1.446, 5.981], [10.377, 5.223, 7.475], [4.625, 1.343, 8.179], [3.629, 8.592, 5.835], [8.8, 4.938, 9.568], [6.535, 8.962, 5.83], [9.963, 1.967, 6.253], [4.356, 5.309, 8.094], [1.523, 3.666, 12.231], [9.2, 5.596, 5.155], [3.084, 3.353, 12.914], [5.28, 8.321, 9.814], [6.062, 2.526, 16.188], [9.679, 10.252, 9.148], [1.372, 5.433, 5.203], [4.016, 4.548, 5.084], [2.956, 5.472, 7.296], [5.168, 4.098, 7.37], [2.117, 0.875, 7.7], [10.412, 1.757, 13.187], [3.246, 7.139, 5.263], [9.157, 5.873, 8.328], [7.46, 2.038, 16.913], [4.272, 7.433, 23.916], [2.644, 1.42, 18.189], [0.775, 10.247, 23.872], [6.132, 9.952, 19.706], [8.366, 8.767, 17.603], [0.774, 3.627, 22.382], [4.275, 8.879, 22.394], [2.048, 6.136, 15.7], [6.027, 5.042, 21.9], [2.546, 4.865, 19.752], [7.523, 3.92, 20.279], [5.909, 4.711, 18.464], [4.274, 3.626, 22.384], [8.746, 3.204, 14.65], [6.187, 4.05, 15.676], [6.026, 10.292, 21.91], [0.774, 4.993, 23.856], [7.772, 10.246, 23.871], [7.776, 4.994, 23.857], [2.525, 5.041, 21.901], [7.268, 1.232, 19.732], [7.011, 9.392, 15.422], [3.98, 7.616, 18.59], [7.772, 2.189, 23.912], [2.809, 5.99, 18.036], [7.772, 7.434, 23.915], [7.724, 1.282, 13.068], [6.023, 6.289, 23.486], [6.72, 7.905, 16.746], [4.272, 2.187, 23.915], [0.774, 8.88, 22.397], [2.737, 0.089, 19.75], [9.311, 0.733, 19.961], [2.525, 2.512, 22.099], [9.524, 7.766, 22.105], [7.774, 8.88, 22.395], [9.523, 10.293, 21.915], [6.332, 5.871, 19.938], [6.023, 7.766, 22.104], [2.524, 10.293, 21.912], [9.523, 6.287, 23.487], [9.522, 1.045, 23.496], [2.524, 6.288, 23.486], [6.11, 10.187, 17.653], [9.527, 4.544, 19.684], [0.774, 2.189, 23.911], [0.788, 1.984, 17.884], [6.024, 1.041, 23.493], [0.643, 9.474, 13.893], [9.713, 7.852, 19.162], [9.584, 0.398, 17.916], [4.661, 0.977, 19.711], [3.034, 9.356, 18.138], [7.499, 6.418, 15.827], [5.489, 1.384, 15.208], [9.523, 2.514, 22.101], [4.278, 10.245, 23.868], [4.968, 2.512, 17.424], [4.275, 4.992, 23.857], [3.271, 10.089, 14.916], [9.314, 4.83, 17.66], [0.892, 3.82, 20.372], [8.315, 4.652, 15.945], [9.525, 5.041, 21.899], [6.022, 2.513, 22.1], [7.773, 3.628, 22.382], [2.525, 7.767, 22.104], [4.141, 3.603, 20.222], [5.802, 2.746, 19.327], [2.524, 1.044, 23.494], [8.057, 9.277, 20.216], [0.774, 7.433, 23.916], [4.033, 0.446, 16.804], [4.192, 6.276, 20.103], [1.782, 0.417, 14.27], [1.432, 3.922, 17.773], [4.031, 5.232, 16.127], [0.934, 8.388, 12.203], [9.015, 0.644, 15.236], [10.244, 7.114, 12.695], [4.759, 7.244, 16.666], [0.14, 7.514, 17.364], [10.208, 5.34, 15.413], [6.211, 10.416, 13.595], [9.581, 2.588, 19.074], [8.316, 6.418, 19.723], [6.773, 9.055, 11.996], [0.73, 5.798, 17.066], [2.308, 7.324, 12.673], [2.026, 10.303, 12.118], [4.267, 9.037, 20.286], [8.064, 0.108, 16.765], [0.542, 8.893, 20.21], [0.858, 0.97, 19.788], [1.246, 1.274, 15.892], [1.149, 5.692, 13.735]]}, "structure_after_r2SCAN": {"cell_angstrom": [10.5, 10.5, 29.0], "elements": "O Si Si O Si Si O O O O O O O O Si Si O Si O O Si O Si O O O O O O O O O Si Si Si Si O Si O O O O O O O O O Si Si Si O O Si O Si Si Si O O Si O Si O O O O O O O O Si O O O O Hf O Hf Hf O O Hf O O Hf O O O O O O O O O Hf O O O O Hf Hf O Hf Hf Hf O O Hf O Hf O O Hf Hf Hf O Hf O Hf Hf O Hf O O O O O O O O O O O O Hf O O Hf O O Hf Hf O O Tb O Nb O Tb Nb O O O O O Tb O O O Nb O O O Nb O O O Tb", "tags": "001111010100100111101010100001111000001110011111100001000101111000001001212112212111211222221112121212211222212222211212111111122121111222211212111111111111111111111111", "positions_angstrom": [[3.792, 8.636, 7.471], [7.759, 6.128, 5.738], [9.656, 1.364, 9.338], [4.7, 10.29, 11.671], [10.484, 8.791, 8.805], [3.217, 0.2, 11.086], [2.529, 9.743, 5.542], [4.473, 4.928, 9.688], [0.84, 8.974, 7.345], [9.573, 7.438, 8.682], [9.82, 1.981, 7.873], [0.315, 0.647, 5.853], [0.842, 8.54, 10.156], [5.934, 2.507, 5.447], [5.158, 8.145, 8.212], [5.888, 9.459, 10.738], [9.552, 3.736, 11.721], [3.243, 0.873, 8.833], [3.006, 1.708, 13.222], [5.305, 6.587, 7.83], [0.306, 2.69, 11.763], [7.894, 6.068, 7.349], [5.383, 3.921, 10.626], [7.062, 10.428, 5.402], [5.852, 2.658, 9.784], [6.581, 5.103, 5.29], [7.075, 1.338, 7.599], [5.059, 8.904, 5.164], [7.426, 7.683, 5.329], [3.21, 4.274, 14.075], [5.985, 7.762, 18.623], [6.444, 0.118, 9.764], [8.342, 3.786, 10.599], [0.003, 4.905, 5.876], [1.467, 10.311, 6.626], [2.9, 5.617, 5.671], [6.392, 8.9, 7.469], [5.436, 4.038, 5.755], [4.444, 3.566, 11.89], [0.385, 6.078, 19.068], [8.397, 2.258, 9.951], [0.161, 3.307, 5.723], [8.515, 2.015, 5.55], [6.901, 4.338, 11.156], [3.087, 1.667, 10.299], [0.342, 1.81, 10.402], [3.218, 9.936, 9.62], [9.047, 1.752, 13.877], [6.084, 1.388, 8.857], [7.073, 1.446, 5.981], [10.377, 5.223, 7.475], [4.625, 1.343, 8.179], [3.629, 8.592, 5.835], [8.826, 4.922, 9.558], [6.535, 8.962, 5.83], [9.963, 1.967, 6.253], [4.356, 5.309, 8.094], [1.639, 3.614, 12.116], [9.2, 5.596, 5.155], [3.171, 3.247, 12.837], [5.273, 8.288, 9.808], [6.085, 2.517, 15.906], [9.671, 10.234, 9.133], [1.372, 5.433, 5.203], [4.016, 4.548, 5.084], [2.956, 5.472, 7.296], [5.168, 4.098, 7.37], [2.117, 0.875, 7.7], [10.535, 1.709, 13.07], [3.246, 7.139, 5.263], [9.157, 5.873, 8.328], [7.418, 1.912, 16.653], [4.215, 7.43, 23.63], [2.648, 1.559, 18.029], [0.718, 10.244, 23.585], [6.1, 9.947, 19.426], [8.304, 8.729, 17.384], [0.717, 3.625, 22.095], [4.218, 8.876, 22.108], [2.095, 6.095, 15.488], [5.969, 5.04, 21.614], [2.485, 4.88, 19.49], [7.437, 3.914, 19.967], [5.777, 4.773, 18.152], [4.216, 3.624, 22.098], [8.958, 3.168, 14.602], [6.304, 4.021, 15.397], [5.969, 10.289, 21.624], [0.716, 4.99, 23.57], [7.715, 10.244, 23.585], [7.719, 4.991, 23.57], [2.467, 5.038, 21.614], [7.248, 1.215, 19.414], [7.057, 9.416, 15.2], [3.892, 7.676, 18.35], [7.714, 2.186, 23.626], [2.712, 6.069, 17.835], [7.714, 7.431, 23.629], [7.836, 1.393, 12.916], [5.966, 6.286, 23.2], [6.618, 7.943, 16.517], [4.215, 2.184, 23.628], [0.717, 8.878, 22.111], [2.705, 0.156, 19.504], [9.293, 0.737, 19.689], [2.468, 2.51, 21.813], [9.467, 7.763, 21.819], [7.717, 8.877, 22.109], [9.466, 10.29, 21.629], [6.243, 5.894, 19.658], [5.966, 7.763, 21.818], [2.466, 10.291, 21.626], [9.466, 6.285, 23.2], [9.465, 1.043, 23.21], [2.466, 6.286, 23.2], [6.027, 10.124, 17.375], [9.459, 4.551, 19.383], [0.717, 2.186, 23.625], [0.783, 2.024, 17.648], [5.966, 1.039, 23.207], [0.614, 9.381, 13.78], [9.652, 7.856, 18.907], [9.62, 0.33, 17.692], [4.662, 1.001, 19.421], [2.944, 9.426, 17.901], [7.382, 6.485, 15.55], [5.429, 1.419, 14.94], [9.466, 2.511, 21.815], [4.221, 10.242, 23.582], [4.968, 2.578, 17.127], [4.218, 4.99, 23.571], [3.263, 9.971, 14.742], [9.26, 4.894, 17.363], [0.836, 3.83, 20.086], [8.36, 4.79, 15.62], [9.467, 5.038, 21.613], [5.965, 2.511, 21.814], [7.715, 3.625, 22.096], [2.467, 7.764, 21.818], [4.105, 3.624, 19.943], [5.765, 2.76, 19.048], [2.466, 1.041, 23.208], [8.006, 9.259, 19.958], [0.717, 7.43, 23.629], [3.953, 0.516, 16.571], [4.13, 6.314, 19.857], [1.793, 0.305, 14.11], [1.391, 3.973, 17.504], [4.101, 5.159, 16.029], [0.949, 8.319, 12.094], [9.116, 0.576, 15.043], [10.284, 7.001, 12.486], [4.68, 7.259, 16.469], [0.154, 7.583, 17.121], [10.197, 5.522, 15.121], [6.324, 10.485, 13.411], [9.534, 2.601, 18.77], [8.24, 6.408, 19.445], [6.868, 9.034, 11.883], [0.728, 5.868, 16.813], [2.359, 7.293, 12.547], [2.024, 10.237, 12.026], [4.212, 9.072, 20.016], [8.091, 0.06, 16.538], [0.468, 8.909, 19.944], [0.824, 1.007, 19.555], [1.345, 1.253, 15.725], [1.241, 5.612, 13.517]]}, "notes_on_the_results": {"known_limit": "Where our DFT code holds a lanthanide's 4f shell in the core, it uses pslibrary's PAW files with an added f projector. That projector was set by agreement with VASP, so a repeat in VASP isn't wholly independent. "}, "run_times": ["melt and quench of 2 cells with the learned potential PET-MAD, 64 runs (168 atoms): 2,110 to 5,756 s each on 4 vCPUs (AMD EPYC, Intel Xeon).", "r²SCAN relaxation in our DFT code, 128 runs (168 atoms): 141 to 1,227 s each on 16 vCPUs (AMD EPYC, Intel Xeon).", "HSE06 single point in our DFT code, 4 runs (168 atoms): 643 to 1,823 s each on 16 vCPUs (AMD EPYC, Intel Xeon)."]}